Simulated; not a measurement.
{"formula": "Ce5NiPb3", "space_group": "P6_3/mcm", "property": "a calculation that gave no result", "of": {"calculation": "small strains"}, "method": {"name": "small strains, for the crystal as relaxed in r²SCAN", "program": "The DFT code for the ground state"}, "notes": ["The remaining notes are on the crystal's structure and ground state.", "r²SCAN leaves the 4f electron of trivalent Ce at the Fermi level, which can make an insulator a metal. A partly filled 4f shell has several states in r²SCAN, and a calculation can end in one that is up to 0.1 eV per atom above the lowest.", "r²SCAN can give a metal moments that are too large, or that the real one lacks, and can choose the wrong order."], "caution": "The crystal's structure or ground state is in some doubt; see the notes after the results.", "structure": {"cell": {"a": 9.554, "c": 6.924}, "sites": [["Ce", "4d", "1/3", "2/3", 0], ["Ce", "6g", 0.2388, 0, 0.25], ["Ni", "2b", 0, 0, 0], ["Pb", "6g", 0.6027, 0, 0.25]], "relaxed_in": "r²SCAN", "starting_structure": "a calculated one from the Materials Project"}, "ground_state": {"method": "r²SCAN", "program": "dft", "energy_above_hull_meV_per_atom": 72, "magnetic_order": "ferromagnetic", "kind_of_order_is_decided_in_this_method": false}, "notes_on_the_results": {"notes": ["A strained cell's electrons did not reach self-consistency.", "The remaining notes are on the crystal's structure and ground state.", "The search of magnetic orders also led to another form, with space group P-62m and 30.44 Å³ per atom, which is 10 meV per atom lower, and which the energy above the hull doesn't count.", "In its magnetic order, a distortion shifts atoms by up to 0.02 Å, which is averaged out in the structure that is given."]}, "run_times": {"this_calculation": ["r²SCAN relaxation in a fixed cell for the elastic constants, with its SCF unconverged, 10 runs (18 atoms, 324 k-points, spin-polarised): 25 to 68 min each on 16 vCPUs (AMD EPYC), summing to 7.4 h."]}}